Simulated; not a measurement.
{"material": "amorphous Ge₁₃Se₅₁Te₃₆", "nominal_atomic_percent": {"Ge": 13.0, "Se": 51.0, "Te": 36.0}, "how_its_cells_were_made": "A learned potential (a NEP) cooled 6 melts of about 100 atoms (starting temperature 1200 K) at 0.7 K/ps, under 0.3 GPa, and another, PET-MAD, annealed them. VASP, in r²SCAN+rVV10 without spin, then relaxed each glass's atoms and volume at 0 K. The melts were cooled under a load, which was chosen to bring six trial glasses near their measured densities. So fast a quench leaves more disorder than a real glass has, and the composition may really crystallise or unmix.", "cells": 6, "density": {"method": "The volume that VASP's r²SCAN+rVV10 gave after the learned potential's quench.", "known_error": "It was about 4% under the measured density in 32 chalcogenide glasses and films.", "g_per_cm3": 4.81}, "thermal_conductivity": {"method": "Calculated by the harmonic theory of Allen and Feldman, in r²SCAN+rVV10 without spin, by our plane-wave PAW DFT code. That relaxed each cell's atoms again at its volume, to 0.003 eV/Å, and found its force constants by perturbation theory, at 300 eV and Γ. They were interpolated to 4×4×4 wavevectors, with the long-ranged forces of the Born charges. Those forces are left out in cells 3, 4, 5 and 6, where the filled and empty levels at that k-point, which may be a defect's, lie within 0.5 eV, and the levels there are smeared by 0.05 eV. A mode's diffusivity sums its couplings to the others by the heat flux, and we gave that sum's delta function a Gaussian's standard deviation of 0.31 to 0.32 meV, which is four spacings of the lower half of the modes. The modes have Bose–Einstein statistics, and the structure is frozen at every temperature. Anharmonicity, the long free paths of sound waves, any electrons' heat and a film's interfaces are left out.", "known_error": "It usually reads low, and it failed its check on changes. For about 35 chalcogenide glasses and films at room temperature, it gave a median of about 0.75 of the measured value, and 0.6 to 1.15 for eight in ten. Most bulk selenides read about 0.7, as did Ge₂Sb₂Te₅, the best-measured film, while one laboratory's films and two Te-rich glasses mostly read high. It followed the changes among bulk Ge–Ga–Se glasses, but among like tellurides it did worse than assuming none. Other temperatures are unchecked, and many such glasses soften or crystallise below 600 K.", "numerical_tests": "In tests on about ten chalcogenide cells, another k-point moved the value at 300 K by up to 4%, and the recommended 500 eV by about 1% at most. Leaving out the Born charges' forces lowered it by 2 to 6%. VASP's force constants, with our own sum, gave 7% more in one cell. Twice the atoms moved GeSe₂'s by −1 ± 3%.", "cautions": ["Some of these results are doubtful; see the notes after them."], "at_300_k_w_per_m_k": 0.124, "its_standard_error_over_the_cells": 0.002, "by_cell_at_300_k_w_per_m_k": {"1": 0.126, "2": 0.115, "3": 0.123, "4": 0.127, "5": 0.124, "6": 0.127}, "thermal_diffusivity_at_300_k_mm2_per_s": 0.103, "by_temperature_w_per_m_k": {"100 K": 0.117, "150 K": 0.121, "200 K": 0.122, "250 K": 0.123, "300 K": 0.124, "400 K": 0.124, "500 K": 0.124, "600 K": 0.125}, "notes_on_the_results": {"cautions": ["In cell 5, some interpolated modes away from Γ are imaginary, and are left out."]}}, "minimum_thermal_conductivity": {"method": "Cahill and Pohl's formula, for comparison, with the speeds of sound from Voigt's averages of VASP's r²SCAN+rVV10 elastic constants. For those a learned potential proposed how the ions follow a strain.", "known_error": "It reads high. For about 35 chalcogenides, the value at 300 K was a median 1.3 times the measured one, and 1.1 to 2.1 for eight in ten. Such cells' Young's moduli average about 14% under the measured ones, so the speeds are probably a little low.", "longitudinal_and_transverse_speeds_km_per_s": [2.08, 1.12], "at_300_k_w_per_m_k": 0.23, "at_high_temperature_w_per_m_k": 0.23}, "thermodynamics": {"method": "Our harmonic sums over the same r²SCAN+rVV10 modes of our DFT code, at constant volume.", "known_error": "They weren't checked against measurements. They leave out anharmonicity, expansion, the glass transition and the configurational entropy.", "heat_capacity_j_per_g_k": {"100 K": 0.196, "150 K": 0.225, "200 K": 0.239, "250 K": 0.246, "300 K": 0.25, "400 K": 0.255, "500 K": 0.257, "600 K": 0.258}, "vibrational_entropy_at_300_k_j_per_k_and_mole_of_atoms": 45.6, "zero_point_energy_mev_per_atom": 22.9}, "vibrations": {"method": "Our sums over the same harmonic r²SCAN+rVV10 modes and Allen–Feldman diffusivities of our DFT code, with the cells pooled. A participation ratio is 1 where all atoms share a mode's energy equally.", "known_error": "They weren't checked against measurements. In four cells of various glasses, VASP's wavenumbers agreed within about 5 cm⁻¹ (root mean square). So small a cell describes the lowest band poorly, and overstates a localised mode's participation ratio.", "columns": ["per cent of the modes", "their mean diffusivity in mm²/s", "per cent of the conductivity at 300 K", "their mean participation ratio at Γ", "per cent of the infrared intensity at Γ, by the Born charges of cells 1 and 2"], "by_wavenumber_per_cm": {"0 to 20": [4.0, 0.378, 15.3, 0.36, 0.5], "20 to 40": [11.5, 0.242, 28.2, 0.45, 2.7], "40 to 60": [13.3, 0.176, 23.6, 0.44, 4.1], "60 to 80": [12.6, 0.127, 16.1, 0.43, 6.0], "80 to 100": [10.9, 0.082, 9.0, 0.37, 5.7], "100 to 120": [7.3, 0.048, 3.5, 0.27, 4.9], "120 to 140": [3.8, 0.024, 0.9, 0.14, 5.3], "140 to 160": [3.2, 0.019, 0.6, 0.08, 11.7], "160 to 180": [5.0, 0.012, 0.6, 0.07, 5.7], "180 to 200": [6.0, 0.01, 0.6, 0.09, 5.0], "200 to 220": [5.5, 0.008, 0.4, 0.06, 5.9], "220 to 240": [3.5, 0.005, 0.2, 0.05, 5.4], "240 to 260": [4.2, 0.011, 0.4, 0.08, 14.2], "260 to 280": [4.4, 0.009, 0.3, 0.08, 11.1], "280 to 300": [3.5, 0.011, 0.3, 0.08, 10.3], "300 to 320": [1.4, 0.003, 0.0, 0.05, 1.4]}}, "run_times": ["r²SCAN+rVV10 relaxation, perturbation theory with a field and Allen–Feldman sums in our DFT code, 2 runs (100 atoms): 2,892 to 3,972 s each on 16 vCPUs (AMD EPYC).", "r²SCAN+rVV10 relaxation, perturbation theory and Allen–Feldman sums in our DFT code, 4 runs (100 atoms): 2,836 to 2,955 s each on 16 vCPUs (AMD EPYC)."]}